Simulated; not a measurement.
{"formula": "Ba8Al10O5(BO3)12", "space_group": "P-1", "property": "point defect", "of": {"defect": "Al on B's site", "site": ["B", "2i", 0.4035, 0.7153, 0.645]}, "method": {"name": "r²SCAN supercell at one k-point, searched from several starting structures in PBEsol, relaxed in VASP, given its energies by single points in our DFT code, corrected for its size, and set against HSE06's band edges", "program": "VASP 6.6.1 for the supercells' structures, with our DFT code for their energies, our DFT code for the band edges and the permittivity, and pydefect 0.10.1 for the correction", "known_error": "This sort of defect wasn't checked systematically, but donors' levels deeper than 0.1 eV were 0.4 eV from measured ones on average, and anion vacancies' 0.6 eV; formation energies were 0.5 eV off for Schottky and Frenkel pairs, nearly all in halides, and a like calculation of neutral oxygen vacancies was 0.8 eV off. All those tests but the oxygen vacancies' had VASP's energies for the supercells, and not our DFT code's. The cells weren't relaxed again in our DFT code, which would usually change the energies only slightly."}, "notes": ["The remaining notes are on the crystal's structure and ground state.", "The gap in r²SCAN is typically 20 to 30% too narrow, by our tests."], "caution": "Some of these results are doubtful; see the notes after them.", "values": {"host_band_gap_eV": 6.25, "stable_charges": [0, -2], "transition_levels": [{"charges": "0/-2", "above_valence_band_eV": 5.79, "below_conduction_band_eV": 0.46}], "formation_energy_with_fermi_level_at_valence_band_top_eV": {"0": 0.93, "-1": 6.84, "-2": 12.51}, "formation_energy_with_fermi_level_in_mid_gap_eV": 0.93, "growth_for_these_energies": {"favours_the_defect": "most", "chemical_potentials_from_elements_at_0_K_eV": {"Al": -1.69, "B": -0.22}, "in_equilibrium_with": ["solid Ba₂Al₆O₁₁ (structure by analogy)", "solid BaAl₂O₄ from the Materials Project"]}, "opposite_growth": {"chemical_potentials_from_elements_at_0_K_eV": {"Al": -1.78, "B": -0.22}, "in_equilibrium_with": ["solid Ba₆Al₄(B₆O₁₃)(B₆O₁₄)(BO₃)₂", "solid BaB₂O₄ from the Materials Project"], "adds_to_formation_energy_eV": 0.09}}, "structure": {"cell": {"a": 9.255, "b": 9.823, "c": 11.109, "alpha": 76.17, "beta": 73.37, "gamma": 78.04}, "sites": [["Ba", "2i", 0.2764, 0.448, 0.8558], ["Ba", "2i", 0.2891, 0.5565, 0.443], ["Ba", "2i", 0.2897, 0.072, 0.4465], ["Ba", "2i", 0.3041, 0.9251, 0.8476], ["Al", "2i", 0.0481, 0.1605, 0.0073], ["Al", "2i", 0.0797, 0.292, 0.7068], ["Al", "2i", 0.0839, 0.7888, 0.7035], ["Al", "2i", 0.3696, 0.863, 0.2045], ["Al", "2i", 0.3973, 0.3659, 0.1866], ["B", "2i", 0.0605, 0.9243, 0.3369], ["B", "2i", 0.0685, 0.426, 0.3344], ["B", "2i", 0.3195, 0.151, 0.0915], ["B", "2i", 0.3823, 0.6585, 0.0601], ["B", "2i", 0.401, 0.2154, 0.6562], ["B", "2i", 0.4035, 0.7153, 0.645], ["O", "1a", 0, 0, 0], ["O", "2i", 0.0344, 0.562, 0.3595], ["O", "2i", 0.0372, 0.0622, 0.3529], ["O", "2i", 0.053, 0.6355, 0.6663], ["O", "2i", 0.0594, 0.1353, 0.6659], ["O", "2i", 0.0593, 0.2857, 0.8665], ["O", "2i", 0.0746, 0.7686, 0.8643], ["O", "2i", 0.2041, 0.8472, 0.3304], ["O", "2i", 0.214, 0.3568, 0.3209], ["O", "2i", 0.2408, 0.1173, 0.0185], ["O", "2i", 0.2741, 0.3138, 0.6346], ["O", "2i", 0.2756, 0.8153, 0.6274], ["O", "2i", 0.3243, 0.2898, 0.0887], ["O", "2i", 0.3624, 0.7981, 0.0747], ["O", "2i", 0.3814, 0.554, 0.1672], ["O", "2i", 0.3953, 0.0429, 0.1674], ["O", "2i", 0.4039, 0.6351, 0.939], ["O", "2i", 0.4217, 0.5838, 0.6215], ["O", "2i", 0.4371, 0.0916, 0.6162], ["O", "2i", 0.4831, 0.2482, 0.7308], ["O", "2i", 0.4957, 0.2475, 0.3013]], "relaxed_in": "r²SCAN", "starting_structure": "a calculated one from the Materials Project"}, "ground_state": {"method": "r²SCAN", "program": "our DFT code", "energy_above_hull_meV_per_atom": 0, "magnetic_order": "none"}, "notes_on_the_results": {"notes": ["Charges from +2 to −2 were calculated, in a supercell of 71 atoms whose images lie 9.3 Å apart. There, at one mean-value k-point, away from Γ, VASP relaxed 20 defect structures with PBEsol, and then, with r²SCAN, the best at each charge that the defect held. A relaxation stops, often at its first step in the second functional, once it is predicted to gain under 4 meV more in the first or 8 meV in the second, and that gain is counted. One that runs out of steps may have up to 50 meV left. The size correction (after Kumagai and Oba) uses a static permittivity of 7.8 to 8.7 by axis. Of three sites it is on the one that is lowest at a charge of 0, by 0.15 and 0.95 eV in PBEsol. Its other charges were started only there, and on another site its levels may differ. Of the six sites that B has, only three were calculated.", "Aligned by the mean electrostatic potential, HSE06's valence-band top lies 0.87 eV below r²SCAN's, and its conduction-band bottom 0.28 eV above r²SCAN's, whose gap is 5.10 eV with the supercell's settings. Unless it is said below, a deep level stays put while those edges move, so its depth changes by that edge's shift.", "The formation energies and levels are from single points in our DFT code with r²SCAN, at the same k-point, on the structures that VASP relaxed: the perfect cell's and the defect's at charges of +2, +1, 0, −1 and −2, and also as the trapped hole distorts it. The elements' energies are our DFT code's too, as the chemical potentials are. The structures, the spins, the orbitals that decide which states count and the relaxation that follows a capture are VASP's. So are r²SCAN's own gap and band edges above, and the energy by which the perfect crystal traps a carrier, which therefore compares only roughly with the energies here.", "The level (0/−2) takes more than one electron at once (negative U), and there the charge −1 lies 0.12 eV higher.", "At a charge of 0, it has 4 O at 1.70 to 1.82 Å, where B had 3 O at 1.35 to 1.40 Å, and lies 0.6 Å off the site, and one O atom has moved 0.8 Å towards the defect's site. At a charge of −2, it has 3 O at 1.74 to 1.77 Å, where B had 3 O at 1.35 to 1.40 Å, and lies 0.6 Å off the site. At a charge of +1 the defect has the localised hole. 78% of its orbital is on one O, with 11% on another O nearby. The first O's bond to B, of 1.36 Å, lengthens by 0.01 Å, its bond to Al, of 1.98 Å, lengthens by 0.71 Å, and its 2 bonds to Ba, of 2.76 to 2.86 Å, lengthen by between 0.02 and 0.26 Å. The O moves 0.46 Å relative to those neighbours.", "At a charge of +2 it or the atoms near it can rearrange, but the best such structure that was found misses being stable by 0.72 eV where it comes nearest: it has 5 O at 1.68 to 1.95 Å, where B had 3 O at 1.35 to 1.40 Å, and lies 1.4 Å off the site, and one O atom has moved 0.9 Å off its site, and two O have formed a bond of 1.54 Å.", "The following capture's numbers are only for information, and aren't settled, since the energy of one of its two charges isn't. At a charge of +1 the defect can capture an electron from the conduction-band bottom, which frees 4.79 eV. The atoms then move, by 4.2 amu^½ Å in mass-weighted distance, and give 1.55 eV to phonons, so the emission peaks at 3.23 eV. Of that relaxation, 0.45 eV is the correction for the cell's size, mostly for the ions' polarisation beyond it. The motion and its forces are only those within the cell. By the forces that set off that motion, the phonons' mean energy is 84 meV, and so the Huang–Rhys factor is 19. That makes the band 0.85 eV wide at half its height in the cold, and 0.88 eV at 300 K. The two states' parabolas cross 1.7 eV up, which is the classical barrier to capture without light. Any error in HSE06's gap passes into these energies.", "A hole traps itself beside it by 1.45 eV, and in the perfect crystal by 1.33 eV, both by VASP, so the defect hardly binds it, and the energy and levels at a charge of +1 aren't counted.", "These numbers aren't settled, and are only for information. With the Fermi level at the valence-band top, the formation energy came out at 0.19 eV at a charge of +2 and −0.53 eV at +1. A localised carrier's energy is from an orbital of the distorted cell without it, and moves with its band edge from r²SCAN to HSE06. Counted from the valence-band top, the runs put the level (+1/0) at 1.46 eV.", "O₂ is taken as no richer than at 1000 K and 1 bar, and all else is at 0 K. The supercell's shape and volume were held, and the strain around this Al reaches its images, so the formation energies may be too high or too low.", "By this method, the last electron at a charge of −2 is bound hardly more deeply, if at all, than one that traps itself in the perfect crystal, which gains 0.33 eV with its self-interaction avoided. So it may belong or pass to the host, and that charge may not be stable. An electron that might trap itself beside it wasn't sought. This Al has its usual valence at a charge of 0, so at −2 the last electrons may be trapped on the host's atoms beside it. Only the nearest neighbours are listed, so longer bonds may be left out. HSE06 often makes so wide a gap too narrow, by a few tenths of an eV or, in the widest, by over 2 eV, so levels may lie further from one edge or both than is given, and one just inside the true gap may be missed. The edges' error also passes into the formation energies of charged states, and of those with a shallow or localised carrier."]}, "run_times": {"this_property": ["Our DFT code, r²SCAN single point (71 atoms, 12 k-points): 17 s on 16 vCPUs (AMD EPYC).", "Our DFT code, HSE06 single point with band energies (71 atoms, 6 k-points, bands at 3 k-points): 6.1 min on 32 vCPUs (AMD EPYC).", "Our DFT code, r²SCAN single point with band energies (71 atoms, 36 k-points, bands at 4 k-points): 32 s on 16 vCPUs (AMD EPYC).", "Our DFT code, r²SCAN DFPT Γ-point phonons, permittivity and Born charges with their ground state (71 atoms, 12 k-points, further k-points of its own for the field's response): 5.9 min on 16 vCPUs (AMD EPYC).", "pydefect, finite-size charge corrections, 26 runs: 2 to 5 s each on 4 vCPUs, summing to 73 s.", "Our DFT code, r²SCAN single point, 7 runs (71 atoms, 1 k-point): from 19 s to 2.8 min (spin-polarised, charged cell) on 4 vCPUs (Intel Xeon), summing to 7.1 min.", "Our DFT code, r²SCAN single point with band energies (71 atoms, 36 k-points, bands at 11 k-points): 3.0 min on 16 vCPUs (Intel Xeon).", "Its runs, timed or not, include those on the perfect crystal, and any on an element, but not those behind its hull of competing phases."]}}